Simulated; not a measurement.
{"formula": "MnHCO3", "space_group": "P2_1/c", "property": "magnetic ground state among collinear orders", "method": {"name": "r²SCAN+U+rVV10 (U = 1.7 eV on Mn)", "program": "dft", "known_error": "On oxides and halides with a U in our tests, it told rightly whether a magnet has a net moment or is an antiferromagnet in 158 of 184, missed measured ordered moments by 0.3 μB on average, and gave an order to 10 of 11 that really have none. Its competing phases and elements may have used any of our builds. Put on one zero, their energies agreed within 0.13 meV per atom in nine of ten, but about one magnetic run in fifty ended in another state."}, "notes": ["The moments are spins alone, and a site's is that within a sphere whose radius is about 0.4 of its atom's shortest bond.", "A label such as Mn1 counts that element's sites, in the structure's order.", "In our tests on oxides of divalent Mn or Ni, the gap in r²SCAN with a U was mostly too narrow, by up to 1.8 eV."], "caution": "Some of these results are doubtful; see the notes after them.", "structure": {"cell": {"a": 10.723, "b": 5.689, "c": 13.759, "beta": 119.48}, "sites": [["Mn", "4e", 0.039, 0.228, 0.2018], ["Mn", "4e", 0.2881, 0.7402, 0.3003], ["Mn", "4e", 0.3721, 0.221, 0.7046], ["H", "4e", 0.1306, 0.5255, 0.112], ["H", "4e", 0.1839, 0.4931, 0.8908], ["H", "4e", 0.4757, 0.0011, 0.1149], ["C", "4e", 0.1604, 0.576, 0.5423], ["C", "4e", 0.1841, 0.1087, 0.9705], ["C", "4e", 0.4948, 0.5984, 0.037], ["O", "4e", 0.0739, 0.7382, 0.4927], ["O", "4e", 0.1213, 0.0671, 0.8674], ["O", "4e", 0.1333, 0.5573, 0.8156], ["O", "4e", 0.1806, 0.0422, 0.6866], ["O", "4e", 0.2302, 0.5443, 0.6467], ["O", "4e", 0.2614, 0.2167, 0.5177], ["O", "4e", 0.412, 0.7328, 0.4901], ["O", "4e", 0.4277, 0.0703, 0.3591], ["O", "4e", 0.4739, 0.5694, 0.3107]], "relaxed_in": "r²SCAN+U+rVV10 (U = 1.7 eV on Mn)", "starting_structure": "a measured one from the Crystallography Open Database"}, "values": {"magnetic_order": "antiferromagnetic", "kind_of_order_is_decided_in_this_method": true, "net_moment_μB_per_formula_unit": 0.0, "site_moments_μB": {"Mn1": [4.18, -4.18], "Mn2": [4.21, -4.21], "Mn3": [4.21, -4.21]}, "list_of_orders": [{"order": "the ground state's order (spins opposed in none of the Mn2–Mn3 pairs at 3.26 Å, none of the Mn1–Mn1 pairs at 3.42 Å, all of the Mn1–Mn2 pairs at 3.51 Å and none of the Mn1–Mn1 pairs at 5.79 Å)", "energy_meV_per_magnetic_atom": -18.8}, {"order": "spins opposed in none of the Mn2–Mn3 pairs at 3.26 Å, none of the Mn1–Mn1 pairs at 3.42 Å, all of the Mn1–Mn2 pairs at 3.51 Å and all of the Mn1–Mn1 pairs at 5.79 Å", "energy_meV_per_magnetic_atom": -17.4}, {"order": "spins opposed in none of the Mn2–Mn3 pairs at 3.26 Å, all of the Mn1–Mn1 pairs at 3.42 Å, none of the Mn1–Mn2 pairs at 3.51 Å and none of the Mn1–Mn1 pairs at 5.79 Å", "energy_meV_per_magnetic_atom": -16.4}, {"order": "spins opposed in all of the Mn2–Mn3 pairs at 3.26 Å, all of the Mn1–Mn1 pairs at 3.42 Å, all of the Mn1–Mn2 pairs at 3.51 Å and none of the Mn1–Mn1 pairs at 5.79 Å", "energy_meV_per_magnetic_atom": -12.1}, {"order": "parallel spins", "energy_meV_per_magnetic_atom": 0}]}, "ground_state": {"method": "r²SCAN+U+rVV10", "program": "dft", "energy_above_hull_meV_per_atom": 72}, "notes_on_the_results": {"notes": ["By their coarse meshes of k-points, the list's energies can be several meV off.", "Spins are parallel out to 3.41 Å, and opposed in all of the Mn1–Mn2 pairs at 3.49 Å and in all of the Mn1–Mn3 pairs at 3.57 Å.", "This is the lowest state found from 74 collinear starts. The list's distances and energies, per Mn, are from rougher runs with fewer k-points, on the structure relaxed from parallel spins. With the two compared states relaxed and with the full k-points, this state lies 19.4 meV per Mn below parallel spins. The list leaves out further states, from −16.1 up."]}}